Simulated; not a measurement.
{"material": "amorphous SiO₂/largely crystalline HfO₂ with an oxide layer of 75% Pa and 25% In", "family": "dipole layers between amorphous silica and largely crystalline hafnia", "design": {"dopant": "In", "codopant": "Pa", "share": 75}, "added_cations_1e14_per_cm2": {"In": 1.81, "Pa": 5.44}, "method": "Learned potentials made this structure. NEP89 quenched the two films, and PET-MAD relaxed them, and then, with every mass set to 25 u, melted the middle of the stack at 5000 K, held it at 3200 K for 4.5 ps, cooled it to 1400 K in 9 ps and then to 100 K, and relaxed it. r²SCAN at 500 eV (PAW, Γ point, dipole correction) then relaxed it for up to 12 steps, towards 0.12 eV/Å. Atoms tagged 0 stayed where the potentials put them, and those tagged 2 moved as one body. The undoped stacks' and crystalline oxides' values were calculated beforehand in the DFT code, with the same PAW files. A threshold shift is the vacuum step of a blank, which is the same stack with a layer of HfO₂, less this stack's.", "check_against_measurements": "This method missed its check: for six elements, differences between mean shifts were 0.32 V off, where 0.25 was allowed and predicting no change gives 0.44. That supports a large change's direction, and not its size. The other quantities are unchecked. No measured shift was compared for In. No measured shift was compared for Pa.", "limits": "There is no silicon channel, gate metal or fixed charge, and the layer was put at the interface by hand. The potentials have no explicit long-range electrostatics. PET-MAD's energies favour large dipoles more than r²SCAN's do, so it probably exaggerates differences between layers. The slab's free faces can set its gap. The melt's height is fixed by an assumed volume for each oxide, which the added thickness mostly repeats.", "note": "This is one small glass. Its step scatters from glass to glass by 0.6 to 1.2 V, depending on the layer, so only the mean of many is a prediction. A state's shares are as the DFT code divides it among the atoms, and another division would give other shares.", "zero_of_the_shifts": "The blank only adds HfO₂ to HfO₂, which should shift nothing, yet its vacuum step lies 0.26 ± 0.05 V from that of the stack with no layer, for an unknown cause. So the zero of these shifts is unsure by about that much, and those from the blank were mostly more negative than the measured ones. This layer's mean shift is negative from the blank and positive from the stack with no layer, so the calculation doesn't show which way it moves a threshold.", "threshold_shift_of_all_cells_V": {"mean": -0.176, "standard_error": 0.06, "cells": 127, "mean_from_the_stack_with_no_layer": 0.085}, "r2SCAN": {"vacuum_step_hafnia_less_silica_eV": -1.457, "slab_gap_eV": 2.846, "highest_filled_state_shares": {"O": 0.94, "Si": 0.0, "Hf": 0.05, "Pa": 0.01, "In": 0.0}, "lowest_empty_state_shares": {"O": 0.12, "Si": 0.0, "Hf": 0.01, "Pa": 0.87, "In": 0.0}, "threshold_shift_V": -0.239, "largest_force_left_eV_per_angstrom": 0.078, "dopants": {"In": {"effective_coordination_number": 4.44, "oxygen_bond_angstrom": 2.095, "share_of_its_oxygens_on_Si": 0.44, "share_of_its_oxygens_on_Hf": 0.44}, "Pa": {"effective_coordination_number": 6.04, "oxygen_bond_angstrom": 2.203, "share_of_its_oxygens_on_Si": 0.2, "share_of_its_oxygens_on_Hf": 0.67}}, "Si_O_Si_bridges": 44, "oxygens_on_one_Si": 8, "O_O_bonds": 0}, "structure_from_the_learned_potentials": {"cell_angstrom": [10.5, 10.5, 30.0], "elements": "O O O O O Si Si O O O O O O O Si O O Si O O O Si Si Si Si O O Si O O O Si O Si O O O O O O O Si O O O Si O Si O O Si Si O O Si O Si O O Si Si O O O Si O Si O O Si O Si O O O O Hf Hf O Hf Hf O O O O O O O O Hf O O Hf Hf O Hf O Hf Hf O O O Hf O Hf Hf O Hf O Hf O O O O Hf O Hf Hf O Hf O Hf O Hf O O O O O O O O O O O O O O O Hf Hf Hf O O Pa In Pa In O O Pa Pa O Pa O O O O O O O O O Pa O O O O O O", "tags": "00010000110000011110000101110100111110010010011010111110110100111001111021121221221111122221212221111121122211212212122211121112221211222121211211111111111111111111111111", "positions_angstrom": [[8.595, 2.858, 5.378], [7.49, 2.323, 7.689], [4.572, 2.184, 7.973], [4.022, 7.017, 12.895], [8.938, 7.068, 8.63], [7.246, 3.088, 6.28], [4.482, 1.883, 6.384], [7.182, 4.684, 6.562], [7.659, 3.135, 11.5], [4.693, 9.636, 10.139], [0.291, 10.341, 8.043], [3.583, 8.041, 5.927], [9.866, 8.601, 6.337], [5.073, 6.066, 6.491], [10.054, 2.414, 5.981], [9.98, 4.795, 11.674], [10.072, 7.765, 16.167], [4.002, 2.573, 9.476], [3.061, 1.197, 9.713], [5.875, 2.416, 5.7], [7.478, 7.368, 6.528], [3.532, 6.531, 6.531], [8.811, 2.454, 8.611], [4.923, 8.11, 13.72], [6.568, 6.095, 7.065], [8.884, 3.834, 9.438], [7.967, 9.243, 17.246], [7.572, 1.808, 14.182], [2.935, 6.519, 8.051], [3.431, 4.128, 9.731], [10.207, 0.818, 5.643], [3.209, 9.513, 6.514], [5.067, 1.372, 18.767], [0.649, 8.996, 11.306], [0.136, 0.241, 15.083], [8.761, 1.027, 13.384], [9.017, 1.157, 9.543], [2.65, 5.409, 5.717], [6.499, 6.269, 8.686], [5.222, 2.437, 10.59], [4.184, 0.282, 6.139], [2.167, 3.931, 6.258], [1.209, 5.788, 9.948], [8.343, 9.506, 8.156], [10.048, 2.59, 7.591], [7.598, 6.93, 9.685], [6.188, 1.92, 13.16], [9.527, 10.202, 9.053], [7.84, 5.822, 10.834], [0.786, 3.398, 5.554], [3.41, 5.546, 13.102], [9.803, 10.296, 13.734], [9.921, 9.299, 10.297], [2.059, 9.36, 10.567], [0.718, 5.856, 11.51], [2.064, 4.099, 7.892], [3.212, 10.043, 9.61], [1.92, 5.423, 12.465], [1.741, 9.798, 5.919], [8.581, 4.379, 10.926], [8.673, 8.107, 7.361], [3.147, 9.31, 8.116], [0.445, 7.442, 11.743], [5.53, 9.106, 12.557], [6.018, 9.449, 11.055], [3.262, 2.797, 5.853], [2.335, 5.307, 8.963], [6.995, 8.285, 10.397], [6.792, 0.417, 11.105], [6.487, 1.981, 11.48], [0.393, 9.956, 12.588], [0.245, 10.005, 6.453], [3.915, 2.756, 24.555], [2.625, 2.822, 20.651], [7.281, 4.824, 19.812], [1.474, 2.756, 24.615], [9.011, 0.93, 20.446], [2.623, 4.505, 24.19], [9.123, 8.005, 22.601], [1.288, 9.708, 19.308], [0.034, 6.254, 23.091], [9.164, 9.76, 24.551], [2.381, 4.83, 19.075], [10.138, 2.214, 16.591], [10.086, 8.322, 18.868], [5.118, 9.775, 20.885], [1.49, 9.211, 17.312], [9.163, 2.759, 24.554], [6.722, 2.757, 24.608], [2.622, 1.005, 24.189], [6.403, 1.008, 22.79], [9.917, 6.23, 20.904], [7.869, 4.507, 24.182], [3.862, 4.434, 20.477], [1.473, 9.753, 24.614], [0.036, 2.757, 23.085], [9.126, 1.013, 22.597], [1.673, 1.57, 15.766], [3.62, 0.954, 20.352], [10.334, 9.762, 20.977], [4.824, 3.05, 15.849], [3.569, 9.629, 18.844], [2.622, 8.004, 24.191], [3.241, 5.115, 14.684], [1.306, 3.063, 19.087], [5.284, 6.257, 23.081], [6.398, 4.508, 22.791], [7.87, 8.006, 24.183], [5.347, 5.903, 16.725], [6.498, 2.838, 19.253], [3.875, 1.008, 22.603], [5.455, 9.658, 17.013], [6.722, 6.258, 24.607], [3.916, 9.76, 24.561], [9.045, 8.073, 20.52], [3.874, 8.011, 22.604], [3.683, 8.139, 20.426], [7.872, 1.008, 24.181], [1.151, 1.006, 22.799], [0.038, 9.755, 23.084], [2.168, 3.079, 17.108], [9.102, 4.374, 20.482], [7.139, 0.954, 15.522], [5.285, 2.757, 23.082], [7.393, 7.569, 19.539], [10.069, 4.22, 18.729], [10.42, 2.709, 20.839], [1.149, 4.508, 22.804], [1.475, 6.254, 24.622], [3.918, 6.257, 24.558], [8.018, 6.141, 17.314], [6.723, 9.758, 24.609], [5.0, 4.349, 18.756], [2.014, 1.134, 19.036], [9.12, 4.513, 22.598], [3.871, 4.511, 22.601], [9.164, 6.256, 24.562], [4.639, 6.272, 20.945], [1.151, 8.001, 22.802], [3.449, 8.952, 16.794], [5.284, 9.758, 23.085], [6.36, 6.08, 18.51], [7.803, 9.811, 20.597], [6.4, 8.008, 22.792], [0.718, 6.881, 17.696], [4.252, 2.968, 13.858], [6.288, 9.529, 18.967], [5.202, 1.195, 16.605], [2.389, 2.222, 14.147], [2.8, 6.927, 16.929], [9.029, 0.438, 16.912], [8.086, 7.566, 15.474], [6.236, 7.476, 14.443], [8.952, 4.273, 16.384], [2.504, 9.853, 21.005], [8.083, 3.231, 14.642], [7.38, 3.356, 17.465], [1.948, 7.638, 19.612], [7.606, 0.998, 18.662], [10.124, 0.562, 18.762], [4.406, 4.42, 12.516], [7.9, 2.596, 20.669], [5.138, 2.805, 20.928], [3.638, 4.824, 16.765], [8.739, 5.755, 14.794], [3.234, 0.48, 16.248], [0.436, 5.228, 16.431], [5.03, 7.655, 18.797], [8.825, 9.08, 14.105], [3.975, 8.748, 14.845]]}, "structure_after_r2SCAN": {"cell_angstrom": [10.5, 10.5, 30.0], "elements": "O O O O O Si Si O O O O O O O Si O O Si O O O Si Si Si Si O O Si O O O Si O Si O O O O O O O Si O O O Si O Si O O Si Si O O Si O Si O O Si Si O O O Si O Si O O Si O Si O O O O Hf Hf O Hf Hf O O O O O O O O Hf O O Hf Hf O Hf O Hf Hf O O O Hf O Hf Hf O Hf O Hf O O O O Hf O Hf Hf O Hf O Hf O Hf O O O O O O O O O O O O O O O Hf Hf Hf O O Pa In Pa In O O Pa Pa O Pa O O O O O O O O O Pa O O O O O O", "tags": "00010000110000011110000101110100111110010010011010111110110100111001111021121221221111122221212221111121122211212212122211121112221211222121211211111111111111111111111111", "positions_angstrom": [[8.595, 2.858, 5.378], [7.49, 2.323, 7.689], [4.572, 2.184, 7.973], [4.236, 6.823, 12.813], [8.938, 7.068, 8.63], [7.246, 3.088, 6.28], [4.482, 1.883, 6.384], [7.182, 4.684, 6.562], [7.728, 3.102, 11.478], [4.711, 9.598, 10.14], [0.291, 10.341, 8.043], [3.583, 8.041, 5.927], [9.866, 8.601, 6.337], [5.073, 6.066, 6.491], [10.054, 2.414, 5.981], [10.02, 4.784, 11.68], [10.185, 7.468, 16.136], [4.023, 2.574, 9.475], [3.102, 1.186, 9.74], [5.875, 2.416, 5.7], [7.478, 7.368, 6.528], [3.532, 6.531, 6.531], [8.811, 2.454, 8.611], [5.108, 7.923, 13.652], [6.568, 6.095, 7.065], [8.908, 3.844, 9.42], [8.195, 9.286, 17.127], [7.61, 1.633, 14.083], [2.935, 6.519, 8.051], [3.441, 4.126, 9.72], [10.207, 0.818, 5.643], [3.209, 9.513, 6.514], [5.221, 1.187, 18.638], [0.688, 8.982, 11.289], [0.046, 0.167, 15.1], [8.739, 0.799, 13.253], [9.016, 1.158, 9.542], [2.65, 5.409, 5.717], [6.499, 6.269, 8.686], [5.298, 2.431, 10.522], [4.184, 0.282, 6.139], [2.167, 3.931, 6.258], [1.213, 5.778, 9.95], [8.343, 9.506, 8.156], [10.048, 2.59, 7.591], [7.61, 6.91, 9.681], [6.257, 1.884, 13.087], [9.527, 10.202, 9.053], [7.871, 5.804, 10.829], [0.786, 3.398, 5.554], [3.503, 5.404, 13.03], [9.841, 10.162, 13.696], [9.942, 9.319, 10.311], [2.088, 9.336, 10.546], [0.758, 5.848, 11.519], [2.064, 4.099, 7.892], [3.242, 10.033, 9.61], [1.979, 5.43, 12.459], [1.741, 9.798, 5.919], [8.626, 4.371, 10.916], [8.673, 8.107, 7.361], [3.147, 9.31, 8.116], [0.474, 7.432, 11.736], [5.587, 9.047, 12.546], [6.047, 9.418, 11.037], [3.262, 2.797, 5.853], [2.335, 5.307, 8.963], [7.024, 8.264, 10.387], [6.814, 0.382, 11.059], [6.547, 1.955, 11.411], [0.502, 9.93, 12.595], [0.245, 10.005, 6.453], [4.125, 2.556, 24.438], [2.825, 2.624, 20.499], [7.521, 4.59, 19.573], [1.684, 2.555, 24.499], [9.178, 0.712, 20.38], [2.833, 4.304, 24.073], [9.333, 7.804, 22.484], [1.425, 9.507, 19.216], [0.244, 6.054, 22.974], [9.374, 9.559, 24.434], [2.639, 4.611, 18.897], [10.456, 2.218, 16.593], [10.272, 8.092, 18.79], [5.307, 9.581, 20.772], [1.708, 8.813, 17.267], [9.373, 2.559, 24.437], [6.932, 2.556, 24.492], [2.832, 0.804, 24.072], [6.613, 0.807, 22.673], [10.087, 6.036, 20.809], [8.079, 4.306, 24.066], [4.08, 4.213, 20.35], [1.683, 9.553, 24.497], [0.246, 2.556, 22.968], [9.336, 0.813, 22.481], [1.768, 1.298, 15.729], [3.779, 0.732, 20.234], [10.518, 9.56, 20.863], [4.957, 2.836, 15.705], [3.739, 9.469, 18.783], [2.832, 7.803, 24.074], [3.389, 4.92, 14.6], [1.492, 2.873, 18.944], [5.494, 6.057, 22.964], [6.609, 4.307, 22.675], [8.08, 7.805, 24.066], [5.477, 5.686, 16.634], [6.719, 2.622, 19.164], [4.085, 0.807, 22.487], [5.65, 9.454, 16.931], [6.933, 6.057, 24.49], [4.126, 9.559, 24.444], [9.205, 7.865, 20.41], [4.084, 7.81, 22.487], [3.865, 7.949, 20.331], [8.082, 0.807, 24.064], [1.361, 0.805, 22.683], [0.248, 9.554, 22.968], [2.46, 2.776, 17.024], [9.313, 4.178, 20.366], [7.104, 0.768, 15.374], [5.495, 2.556, 22.965], [7.56, 7.4, 19.34], [10.346, 4.168, 18.652], [10.617, 2.514, 20.697], [1.359, 4.307, 22.687], [1.685, 6.054, 24.505], [4.128, 6.057, 24.441], [8.096, 5.865, 17.142], [6.933, 9.557, 24.492], [5.227, 4.106, 18.609], [2.132, 0.909, 18.944], [9.33, 4.312, 22.482], [4.081, 4.31, 22.484], [9.374, 6.056, 24.446], [4.898, 6.061, 20.768], [1.361, 7.801, 22.685], [3.714, 8.614, 16.798], [5.494, 9.557, 22.969], [6.478, 5.894, 18.409], [7.993, 9.56, 20.554], [6.61, 7.807, 22.675], [0.968, 6.692, 17.64], [4.254, 2.785, 13.747], [6.489, 9.348, 18.878], [5.196, 0.959, 16.489], [2.443, 1.947, 14.098], [2.988, 6.638, 16.888], [8.955, 0.68, 16.898], [8.27, 7.444, 15.414], [6.477, 7.324, 14.3], [9.265, 4.17, 16.212], [2.663, 9.648, 20.91], [8.338, 2.932, 14.659], [7.899, 2.779, 17.382], [2.148, 7.418, 19.546], [7.694, 0.748, 18.782], [10.217, 0.398, 18.626], [4.382, 4.22, 12.376], [8.101, 2.426, 20.604], [5.358, 2.619, 20.809], [3.796, 4.556, 16.688], [8.909, 5.572, 14.714], [3.298, 0.136, 16.184], [0.753, 5.007, 16.35], [5.139, 7.504, 18.616], [8.986, 8.839, 13.981], [4.167, 8.452, 14.839]]}, "run_times": ["melt and quench of 2 cells with the learned potential PET-MAD, 64 runs (170 atoms): 4,447 to 6,312 s each on 4 vCPUs (AMD EPYC).", "r²SCAN relaxation, 128 runs (170 atoms): 335 to 3,341 s each on 16 vCPUs (AMD EPYC, Intel Xeon).", "HSE06 single point, 4 runs (170 atoms): 583 to 734 s each on 16 vCPUs (AMD EPYC)."]}